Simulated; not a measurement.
{"formula": "NiRu4Ir4", "space_group": "I4/mmm", "property": "orbital make-up of the electronic states", "method": {"name": "r²SCAN, with Löwdin's projections of the states", "program": "our DFT code", "known_error": "In our tests on 61 crystals, our DFT code and VASP agreed within 0.05 eV on a centre and 1 point on a share nine times in ten, but another choice of orbitals often changes a share by 10 to 60% of itself, and typically moves a centre by 0.1 eV, or by 0.3 for an early metal's d and 0.7 for a metal's p."}, "notes": ["Our DFT code projects the states on free atoms' orbitals, made orthogonal by Löwdin's method, and our own script averages over energy, so counts and shares are approximate.", "A shell's centre is the mean energy of the middle 80% of its filled states, over all its element's atoms, and its marks are the means around their 10% and 90% points. Its count includes its share of the bonds, so a formally empty shell has one too.", "Energies are from the Fermi level, and states are counted down to −12 eV. A shell may have gaps between its marks, so its centre is a mean and needn't be a level. Weight in a distant band can pull a mark far out, and the centre too.", "Densities of states are of both spins, and are converged to about 5%, except beside narrow peaks and in dips. Those at the Fermi level are averaged over about 0.1 eV, so beside a steep edge they take in its tail.", "The rest of the states lies in shells that aren't named, such as most elements' outer s, or in no orbital, as between the atoms. Most metals' empty p shells aren't projected on, so their neighbours' counts and shares take in part of that weight.", "These states are calculated without spin–orbit coupling, which would split Ir 5d."], "structure": {"cell": {"a": 8.04, "c": 3.774}, "sites": [["Ni", "2a", 0, 0, 0], ["Ru", "8i", 0.3391, 0, 0], ["Ir", "8h", 0.3325, 0.3325, 0]], "relaxed_in": "r²SCAN", "starting_structure": "a calculated one from the Alexandria database"}, "values": {"filled_shells": {"Ni 3d": {"electrons_per_atom": 8.8, "centre_eV": -2.0, "lower_mark_eV": -4.1, "upper_mark_eV": -0.8}, "Ru 4d": {"electrons_per_atom": 7.2, "centre_eV": -3.41, "lower_mark_eV": -6.3, "upper_mark_eV": -0.8}, "Ir 5d": {"electrons_per_atom": 7.8, "centre_eV": -3.88, "lower_mark_eV": -6.4, "upper_mark_eV": -1.0}}, "states_at_the_fermi_level_per_eV_per_atom": 0.84, "mean_states_per_eV_per_atom_in_ranges_from_the_fermi_level": {"−1.5 to 0 eV": 1.1, "−0.3 to 0 eV": 0.75, "0 to 0.3 eV": 0.87, "0 to 1.5 eV": 1.11}, "shares_at_the_fermi_level_percent": {"Ru 4d": 49, "Ir 5d": 36, "Ni 3d": 8, "the rest": 7}, "states_at_the_fermi_level_per_eV_per_atom_of_its_element": {"Ni 3d": 0.59, "Ru 4d": 0.93, "Ir 5d": 0.69}}, "ground_state": {"method": "r²SCAN", "program": "our DFT code", "energy_above_hull_meV_per_atom": 47, "magnetic_order": "none"}, "notes_on_the_results": {"notes": ["Within 1.5 eV of the Fermi level the density of states, per eV and atom and averaged over about 0.1 eV, is highest (1.65) at +0.90 eV. It stays above half of that from −0.03 to +1.48 eV. Within 1.5 eV of the Fermi level it is lowest (0.75) at −0.15 eV."]}, "run_times": {"this_property": ["Our DFT code, r²SCAN single point with density of states (9 atoms, 10×10×10 k-mesh, 19×19×19 k-mesh for the density of states): 63 s on 16 vCPUs (Intel Xeon)."]}}